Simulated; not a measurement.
{"formula": "LaSi2", "space_group": "P6/mmm", "property": "optical response and colour of a metal", "method": {"name": "r²SCAN", "program": "our DFT code", "known_error": "In our tests on 21 metals, its reflectance near 633 nm missed the measured one by 4 percentage points in the median, but by 19 to 28 in copper, TiN and AuAl₂, and in an earlier test by 38 in VN."}, "notes": ["The spectrum is that of independent particles, without local fields or spin–orbit coupling. The free electrons' damping isn't calculated, but taken as 0.1 eV. The transitions between bands are smeared by 0.1 eV, and their lifetimes, which would smooth peaks and dips, are left out.", "A reflectance is a flat surface's at normal incidence, and the colour is that of its mirror reflection in daylight. They and ε are means over polarisations. The film is free-standing and has that mean ε, and the sunlight is AM1.5G. The sphere is far smaller than the wavelength, and a value for a range is a mean over photon energy.", "r²SCAN misplaces the f levels of La, so the transitions from or to them are unreliable.", "The lowest plasmon is taken as the first energy at which ε₁ rises through zero with an ε₂ under 2, or under 5 if that zero is sharp. The strongest peak of energy loss can lie far higher. Over 8 eV ε₁ often grazes zero, so the plasmon can be many eV wide, and another zero could have counted. Its energy hasn't been tested against measurement."], "caution": "The crystal's structure or ground state is in some doubt; see the notes after the results.", "structure": {"cell": {"a": 4.118, "c": 4.433}, "sites": [["La", "1a", 0, 0, 0], ["Si", "2d", "1/3", "2/3", 0.5]], "relaxed_in": "r²SCAN", "starting_structure": "a calculated one from the Alexandria database"}, "values": {"unscreened_plasma_energy_of_free_electrons_eV": 6.14, "least_unscreened_plasma_energy_over_polarisations_eV": 4.27, "polarisation_of_plasmon_and_onset": "across c", "lowest_plasmon_eV": 13.94, "interband_onset_eV": null, "reflectance_percent": {"450 nm": 56, "550 nm": 60, "633 nm": 63, "650 nm": 64}, "permittivity_at_633_nm": {"ε1": -11, "ε2": 15}, "interband_ε2": {"0.5 eV": 35, "0.75 eV": 38, "1 eV": 43, "1.25 eV": 39, "1.5 eV": 23, "2 eV": 14, "3 eV": 8.0, "5 eV": 9.4}, "plasmonic_quality_−ε1/ε2_at_633_nm": 0.73, "colour_CIELAB": {"L*": 82, "a*": -1, "b*": 5, "C*": 5}, "sunlight_absorbed_by_an_opaque_piece_percent": 35, "daylight_through_a_10_nm_film_percent": 31, "width_of_hyperbolic_range_eV": 0.0, "absorption_of_a_small_sphere_in_water_um2_per_um3": {"400 to 700 nm": 20, "700 to 1350 nm": 4.3}, "mean_interband_ε2_from_800_to_2500_nm": 37}, "ground_state": {"method": "r²SCAN", "program": "our DFT code", "energy_above_hull_meV_per_atom": 33, "magnetic_order": "none"}, "repeats": [{"of": "a metal's optical spectrum", "report": ["Where the record gives no value, any figure that this repeat has for it isn't a value either.", "Optical spectrum by independent particles, in VASP with r²SCAN, on the structure that r²SCAN relaxed in our DFT code, without local fields or spin–orbit coupling. It takes from our DFT code what the highest bands add to ε₁. The free electrons' damping isn't calculated, but taken as 0.1 eV. VASP smears the transitions by 0.14 eV, against 0.1 in our DFT code, so more of the lowest ones' absorption can show at 0.5 eV.", "The free electrons' plasma energy is 6.00 eV (6.7 across c and 4.2 along c). The plasmon is given for light polarised across c, where the crystal conducts best. That polarisation's ε₁ first rises through zero at 3.34 eV, but with an ε₂ of 8.6 that is too damped to count as a plasmon. The lowest zero that is sharp, or has little loss, is the plasmon at 13.95 eV.", "The transitions between bands give a mean ε₂ of 32 at 0.5 eV, 44 at 1 eV, 14 at 2 eV, 8.0 at 3 eV and 9.2 at 5 eV. Up to 8 eV, it has peaks of 44 at 1.0 eV, 12 at 4.0 eV and 7.5 at 6.6 eV. For light polarised across c, their ε₂ is already over 1 at 0.3 eV, the lowest energy that is looked at, so no onset is given. A clear window, in which it stays under 1 just above the plasmon, is looked for only where the plasmon lies under 5 eV.", "At 633 nm (1.96 eV) the mean ε is −10 + 14i, so that −ε₁/ε₂ is 0.71, and a flat surface reflects 62%, as a mean over polarisations. By axis, ε is −16 + 16i across c and 2.2 + 11i along c. By axis it reflects 74% across c and 40% along c, a contrast of 34 points.", "It reflects 55% at 450 nm, 60% at 550 nm and 64% at 650 nm. In daylight that is a lightness L* of 82, with a* = −1 (red is positive and green negative) and b* = 5 (yellow is positive and blue negative), for a chroma of 6.", "An opaque piece absorbs 35% of sunlight (AM1.5G), and a free film 10 nm thick, with its ε averaged over directions, would pass 32% of daylight.", "A sphere of it in water, far smaller than the wavelength, has a cross-section for absorption, in μm² for each μm³, of 20 from 400 to 700 nm and 4.3 from 700 to 1350 nm, as means over photon energy. Between 0.5 and 5 eV its most prominent peak is at 2.94 eV, where it is 38 and ε is −3.8 + 6.6i for the polarisation that absorbs most. By 5 eV it has risen further, to 59. The sphere's plasmon needs ε₁ near −3.5 and a small ε₂.", "From 800 to 2500 nm the transitions between bands give a mean ε₂ of 37. Within that range their ε₂ is 32 at 0.5 eV, 41 at 0.75 eV, 44 at 1 eV, 38 at 1.25 eV and 24 at 1.5 eV.", "From 1.79 eV to 3.33 eV, ε₁ is negative for one polarisation and positive for another, and that is the widest of several such stretches. But to count as hyperbolic it has to be larger in size than ε₂ in both, and no such range is 0.05 eV wide. Within that stretch it comes nearest at 2.96 eV, where ε is −3.5 + 6.7i across c and 5.4 + 10i along c.", "These values are from the mean of the spectra on several k-meshes, whose plasma energies are 6.0, 6.0 and 6.1 eV."]}], "notes_on_the_results": {"notes": ["The free electrons' plasma energy is 6.14 eV (6.9 across c and 4.3 along c). The plasmon is given for light polarised across c, where the crystal conducts best. That polarisation's ε₁ first rises through zero at 3.38 eV, but with an ε₂ of 8.9 that is too damped to count as a plasmon. The lowest zero that is sharp, or has little loss, is the plasmon at 13.94 eV.", "Up to 8 eV, the mean ε₂ of the transitions between bands has local peaks of 46 at 1.1 eV, 13 at 4.1 eV and 7.9 at 6.6 eV. For light polarised across c, the ε₂ of the transitions between bands is already over 1 at 0.3 eV, the lowest energy that is looked at, so no onset is given. A clear window, in which it stays under 1 just above the plasmon, is looked for only where the plasmon lies under 5 eV.", "At 633 nm, by axis, ε is −17 + 17i across c and 2.0 + 11i along c. Depending on the polarisation, it reflects 74% across c and 41% along c, a contrast of 33 points.", "Between 0.5 and 5 eV, a small sphere of it in water absorbs with its most prominent peak at 2.93 eV, where its cross-section for each volume is 37 μm² per μm³ and ε is −4.0 + 6.6i for the polarisation that absorbs most. By 5 eV that cross-section has risen further, to 57. The sphere's plasmon needs ε₁ near −3.5 and a small ε₂.", "From 1.63 eV to 3.38 eV, ε₁ is negative for one polarisation and positive for another, and that is the widest of several such stretches. But to count as hyperbolic it has to be larger in size than ε₂ in both, and no such range is 0.05 eV wide. Within that stretch it comes nearest at 2.97 eV, where ε is −3.4 + 6.8i across c and 5.3 + 11i along c.", "The remaining notes are on the crystal's structure and ground state.", "The crystal lies 33 meV per atom above another structure of this formula, one from the Materials Project in space group I4_1/amd."]}, "run_times": {"this_property": ["Our DFT code, r²SCAN single point with independent-particle optics (3 atoms, 1,210 k-points, 43 bands, k·p interpolation between the k-points): 25 s on 4 vCPUs (Intel Xeon)."]}}